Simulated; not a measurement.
{"conductor": "Ru (hcp)", "boundary": "Σ7 (0001) twist boundary", "disorientation_deg": 21.8, "guest": "Al", "series": ["The resistance that guests add to the Σ7 (0001) twist boundary of Ru (hcp)", "The resistance that Al adds to conductors' grain boundaries"], "method": "Landauer transmission at zero bias between two semi-infinite perfect crystals, from plane-wave PAW DFT in our DFT code, in r²SCAN, PBEsol and LAK (the meta-GGA of Lebeda, Aschebrock and Kümmel), all on one structure. The junction's potential comes from a slab of 161 atoms, with about 15 Å or more of each crystal, k-points that span 38 Å or more, a Gaussian smearing of 0.1 eV and no search for lower electronic states. Each crystal's potential comes from a bulk run of its own. The plane waves fade out smoothly around 450 eV in r²SCAN, 360 eV in PBEsol and 570 eV in LAK. The conductance per area, G, is averaged over the electrons' energies at 300 K, with the atoms at rest, and is summed over 650 inequivalent k-points in r²SCAN, which the program refined. With G₁ and G₂ the perfect crystals' ballistic conductances, the specific resistance is 1/G − (1/G₁ + 1/G₂)/2, a formula that takes the arriving electrons' directions to be randomised. 1 fΩ m² is 10⁻¹⁵ Ω m². Those sizes and methods are of the cell with 2.26 guests per nm². The clean boundary has the same cutoffs, in its own repeat.", "structure_found_by": "The clean boundary is flat, ordered and at 0 K. 5,149 trials on interatomic potentials, ranked by the learned potential PET-MAD, proposed its forms. r²SCAN relaxed the best in a periodic bicrystal, whose boundaries are about 13 Å apart, and this is the lowest that ended soundly, or the simplest that ties with it. It was then set between two perfect crystals at r²SCAN's lattice, which were held at the offset of that bicrystal's grains, and r²SCAN relaxed the 17 Å between them again, in a slab with about 7 Å or more of each. At 0.75 guests per nm², a learned potential proposed the guest's sites, r²SCAN relaxed 6 of them, and the lowest sound one was taken. Each denser cell starts from that site in a smaller repeat, with no new search, so it needn't be the lowest form at its coverage, and whether it would form wasn't calculated. Every cell was relaxed as a bicrystal with guests at one of its two boundaries, whose grains could part and slide, and then between perfect crystals as the clean one was. The guests are an ordered array, and not a random one. The dilute guest had no moment over 0.1 μB, so no cell has spin.", "tests": "On 15 ordered grain boundaries in 11 conductors, 25 Å of each crystal in the slab changed the resistance by at most 0.5%. Relaxing a region about 10 Å thicker around each of those boundaries changed its resistance by at most 2%. As a second code, SIESTA with TBtrans repeated 200 of our smaller ordered boundaries in PBEsol, on the same structures and by the same formula. Of those, 95 had a guest, and 183 were drawn at random. It gave no result on 2 more. Our DFT code's whole resistance differed from SIESTA's by a median 1.3%, and by at most 20%. In seven null tests, in which the guest was the host's own atom in a shaken supercell, the resistance came within 1.5% of the clean boundary's, and our margin for a real change is twice that. Without the refined run, what the guests add in the main method moved by a median 0.2% of the clean boundary's resistance, and by at most 3%, in 51 cells of 19 cases. A null test at copper's coherent twin was then 3.6% off, so without that run the margin is 7% at a boundary that reflects under a tenth.", "lab_check": "We found no usable measurement of what a known amount of an impurity adds to a boundary's resistance. On elemental metals' clean boundaries this method missed its lab check, as in earlier studies, since real polycrystals resisted up to several times as much.", "the_dilute_site": {"about": "In r²SCAN, PBEsol and RPBE, on r²SCAN's structures, scaled to each method's lattice, at a fixed length and at 0 K. A negative energy favours the boundary over the guest's lowest site in the bulk. In 20 tests, twice the area moved such an energy by about 0.04 eV on average (3 to 6% of the mean size), and by 0.2 eV at most. The lab check above isn't of these energies.", "sort": "in place of Ru", "distance_from_the_boundary's_plane_A": 1.09}, "by_coverage": [{"guests_per_nm2": 0.75, "guests'_spacing_along_their_rows_and_between_those_A": [12.4, 10.8], "doubts": ["Some of these results are doubtful; see the notes after them."], "results": {"r²SCAN": {"specific_resistance_fOhm_m2": 0.673, "conductance_per_fOhm_m2": 0.7896, "perfect_crystal's_ballistic_conductance_per_fOhm_m2": 1.69, "percent_of_channels_reflected": 53.1, "percent_that_must_reflect_for_want_of_a_channel_at_the_same_wavevector_of_this_cell": 2.0, "program's_estimate_of_the_k_sum's_error_in_the_conductance_percent": 0.8}, "PBEsol": {"specific_resistance_fOhm_m2": 0.671, "conductance_per_fOhm_m2": 0.7886, "perfect_crystal's_ballistic_conductance_per_fOhm_m2": 1.68, "percent_of_channels_reflected": 53.0, "percent_that_must_reflect_for_want_of_a_channel_at_the_same_wavevector_of_this_cell": 2.0, "program's_estimate_of_the_k_sum's_error_in_the_conductance_percent": 0.7}, "LAK": {"specific_resistance_fOhm_m2": 0.68, "conductance_per_fOhm_m2": 0.7872, "perfect_crystal's_ballistic_conductance_per_fOhm_m2": 1.69, "percent_of_channels_reflected": 53.5, "percent_that_must_reflect_for_want_of_a_channel_at_the_same_wavevector_of_this_cell": 2.0, "program's_estimate_of_the_k_sum's_error_in_the_conductance_percent": 0.7}}, "clean_boundary's_specific_resistance_fOhm_m2": {"r²SCAN": 0.627, "PBEsol": 0.625, "LAK": 0.633}, "added_resistance_fOhm_m2": {"r²SCAN": 0.046, "PBEsol": 0.046, "LAK": 0.047}, "added_as_percent_of_the_clean": {"r²SCAN": 7, "PBEsol": 7, "LAK": 7}, "agreement": "All 3 methods with a value have it raise the resistance, by 7%.", "in_r²SCAN": {"guest's_neighbours_within_1.25_times_its_shortest_bonds_A": {"Ru": [2.57, 2.67, 2.67, 2.68, 2.68, 2.7, 2.7, 2.71, 2.77, 2.8, 2.8, 3.05]}, "widening_over_the_clean_boundary_A": 0.0, "grains'_slide_from_the_start_A": 0.01, "largest_change_in_a_distance_under_3.5_A_from_the_start_A": 0.01, "guest's_Bader_charge_e": 1.95}, "notes_on_the_results": {"doubts": ["In r²SCAN and PBEsol and LAK this cell or the clean one lacks the second, refined self-consistent run, so their difference is less sure."]}}, {"guests_per_nm2": 2.26, "guests'_spacing_along_their_rows_and_between_those_A": [7.2, 6.2], "doubts": ["Some of these results are doubtful; see the notes after them."], "results": {"r²SCAN": {"specific_resistance_fOhm_m2": 0.797, "conductance_per_fOhm_m2": 0.7194, "perfect_crystal's_ballistic_conductance_per_fOhm_m2": 1.69, "percent_of_channels_reflected": 57.3, "percent_that_must_reflect_for_want_of_a_channel_at_the_same_wavevector_of_this_cell": 4.0, "program's_estimate_of_the_k_sum's_error_in_the_conductance_percent": 0.7}, "PBEsol": {"specific_resistance_fOhm_m2": 0.795, "conductance_per_fOhm_m2": 0.7185, "perfect_crystal's_ballistic_conductance_per_fOhm_m2": 1.68, "percent_of_channels_reflected": 57.1, "percent_that_must_reflect_for_want_of_a_channel_at_the_same_wavevector_of_this_cell": 4.0, "program's_estimate_of_the_k_sum's_error_in_the_conductance_percent": 0.7}, "LAK": {"specific_resistance_fOhm_m2": 0.807, "conductance_per_fOhm_m2": 0.7156, "perfect_crystal's_ballistic_conductance_per_fOhm_m2": 1.69, "percent_of_channels_reflected": 57.8, "percent_that_must_reflect_for_want_of_a_channel_at_the_same_wavevector_of_this_cell": 4.0, "program's_estimate_of_the_k_sum's_error_in_the_conductance_percent": 0.6}}, "clean_boundary's_specific_resistance_fOhm_m2": {"r²SCAN": 0.627, "PBEsol": 0.625, "LAK": 0.633}, "added_resistance_fOhm_m2": {"r²SCAN": 0.17, "PBEsol": 0.17, "LAK": 0.174}, "added_as_percent_of_the_clean": {"r²SCAN": 27, "PBEsol": 27, "LAK": 27}, "agreement": "All 3 methods with a value have it raise the resistance, by 27%.", "in_r²SCAN": {"guest's_neighbours_within_1.25_times_its_shortest_bonds_A": {"Ru": [2.57, 2.68, 2.68, 2.68, 2.69, 2.7, 2.7, 2.72, 2.76, 2.79, 2.81, 3.06]}, "widening_over_the_clean_boundary_A": 0.01, "grains'_slide_from_the_start_A": 0.02, "largest_change_in_a_distance_under_3.5_A_from_the_start_A": 0.06, "guest's_Bader_charge_e": 1.94}, "notes_on_the_results": {"doubts": ["In r²SCAN and PBEsol and LAK this cell or the clean one lacks the second, refined self-consistent run, so their difference is less sure."]}}], "the_boundary": {"about": "In r²SCAN, for the clean boundary in the periodic bicrystal. A bond joins atoms within 3.24 Å. An atom is disturbed if its neighbours lie, as a root mean square, over a tenth of the shortest bond from their places in either grain.", "lattice_constants_A": [2.704, 2.704, 4.262], "energy_J_m2": 1.159, "excess_volume_A3_per_A2": 0.14, "repeat's_area_A2": 44.3, "the_boundary's_plane_is": "no mirror or glide plane", "disturbed_atoms_per_nm2": 31.6, "net_bonds_missing_per_nm2": 6.8, "shortest_distances_A": {"bicrystal": {"Ru–Ru": 2.48}, "bulk": {"Ru–Ru": 2.64}}}, "structure_at_2.26_guests_per_nm2": {"guest's_place_among_the_atoms_between_counted_from_0": 27, "repeat_in_the_plane_A": [[6.1959, -3.5772, 0.0], [6.1959, 3.5772, 0.0]], "lower_crystal": {"fills_the_heights_below_A": 4.329, "vectors_A": [[2.6554, -0.511, 0.0], [-0.8851, 2.5551, 0.0], [0.0, 0.0, 4.2623]], "atoms_A": [["Ru", -2.383, 2.053, 5.395], ["Ru", -1.203, 1.031, 7.526]]}, "atoms_between_A": [["Ru", 3.812, -1.522, 5.407], ["Ru", 2.925, 1.031, 5.407], ["Ru", 8.235, 0.009, 5.391], ["Ru", 7.354, 2.56, 5.412], ["Ru", 6.467, -2.033, 5.4], ["Ru", 5.583, 0.516, 5.393], ["Ru", 10.894, -0.504, 5.401], ["Ru", 4.992, -2.542, 7.529], ["Ru", 5.873, 2.057, 7.539], ["Ru", 1.455, 0.508, 7.541], ["Ru", 9.421, -1.017, 7.536], ["Ru", 8.54, 1.546, 7.546], ["Ru", 6.759, -0.502, 7.554], ["Ru", 4.101, 0.009, 7.55], ["Ru", 8.233, 0.002, 9.614], ["Ru", 6.492, -2.033, 9.639], ["Ru", 5.579, 0.509, 9.644], ["Ru", 10.885, -0.481, 9.658], ["Ru", 7.342, 2.537, 9.672], ["Ru", 3.821, -1.519, 9.672], ["Ru", 2.933, 1.04, 9.675], ["Ru", 5.797, 2.058, 11.746], ["Ru", 5.036, -2.498, 11.758], ["Ru", 1.535, 0.433, 11.759], ["Ru", 9.464, -0.996, 11.772], ["Ru", 8.536, 1.557, 11.772], ["Ru", 4.066, -0.001, 11.831], ["Al", 6.825, -0.506, 11.837], ["Ru", 8.274, 0.013, 14.06], ["Ru", 5.569, -0.534, 14.077], ["Ru", 2.94, -1.014, 14.082], ["Ru", 3.84, 1.533, 14.085], ["Ru", 7.338, -2.495, 14.098], ["Ru", 6.561, 2.022, 14.096], ["Ru", 10.86, 0.455, 14.117], ["Ru", 1.476, -0.498, 16.174], ["Ru", 6.779, 0.491, 16.175], ["Ru", 8.557, -1.545, 16.18], ["Ru", 5.876, -2.056, 16.184], ["Ru", 9.424, 1.014, 16.189], ["Ru", 5.019, 2.528, 16.189], ["Ru", 4.136, -0.011, 16.225], ["Ru", 8.252, -0.012, 18.301], ["Ru", 3.827, 1.521, 18.306], ["Ru", 2.944, -1.031, 18.309], ["Ru", 5.601, -0.521, 18.312], ["Ru", 6.496, 2.031, 18.308], ["Ru", 7.365, -2.56, 18.313], ["Ru", 10.91, 0.494, 18.317], ["Ru", 9.434, 1.01, 20.45], ["Ru", 1.471, -0.522, 20.445], ["Ru", 5.896, -2.055, 20.444], ["Ru", 4.125, -0.011, 20.456], ["Ru", 8.552, -1.543, 20.45], ["Ru", 6.782, 0.5, 20.449], ["Ru", 5.01, 2.544, 20.445]], "upper_crystal": {"fills_the_heights_above_A": 21.514, "vectors_A": [[2.6554, 0.511, 0.0], [-1.7702, 2.0441, 0.0], [0.0, 0.0, 4.2623]], "atoms_A": [["Ru", 3.241, 4.588, 16.186], ["Ru", 4.716, 4.077, 18.317]]}}, "run_times": ["r²SCAN relaxation between two leads, in our DFT code (105 atoms): 12 s on one H200.", "r²SCAN relaxation of a bicrystal and its third vector, in our DFT code, 4 runs (84 to 252 atoms): 40 to 1,533 s each on 32 vCPUs (AMD EPYC 9755, Intel Xeon).", "r²SCAN relaxation between two leads, in our DFT code (315 atoms): 47 s on one H100.", "r²SCAN transmission in our DFT code, 3 runs (161 to 483 atoms): 102 to 1,081 s each on one H100.", "PBEsol transmission in our DFT code, 2 runs (161 to 483 atoms): 209 to 900 s each on one H100.", "LAK transmission in our DFT code, 3 runs (161 to 483 atoms): 118 to 2,736 s each on one H100.", "PBEsol transmission in our DFT code (161 atoms): 869 s on 32 vCPUs (AMD EPYC).", "r²SCAN relaxation between two leads, in our DFT code (105 atoms): 254 s on 32 vCPUs (AMD EPYC 9755)."]}